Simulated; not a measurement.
{"formula": "Ag2HgGeTeS3", "space_group": "Cm", "property": "surface energy and band edges", "of": {"face": "(0 0 1)", "terminations": ["half a plane of Ag, with 2 S at 1.38 Å beneath it as cut", "half a plane of Ag, with Te at 1.45 Å beneath it as cut"]}, "method": {"name": "r²SCAN+rVV10 on a slab", "program": "dft"}, "notes": ["The cut leaves half of one plane on each side, and a face that ends in a whole plane can have very different values.", "The cut breaks 9.1 Ag–S (2.50 to 2.56 Å) and 3.0 Ag–Te (2.85 Å) bonds per nm², besides 3.0 Ag–Ag (3.18 Å) contacts, for the two new faces together.", "The slab's two sides differ, so its energy and stress are their means, and any pair of numbers is in the order of the terminations.", "The slab is bare and stoichiometric. A learned potential (PET-OMat) chose its cut.", "The values leave out spin–orbit coupling.", "The remaining notes are on the crystal's structure and ground state.", "r²SCAN+rVV10 puts Cu's and Ag's filled d levels too high, so such a compound's gap is typically 0.6 to 1.1 eV too narrow, and can close."], "caution": "Some of these results are doubtful; see the notes after them.", "values": {"mean_surface_energy_J_per_m2": null, "ionisation_energy_eV": null, "electron_affinity_eV": null}, "structure": {"cell": {"a": 8.299, "b": 7.956, "c": 7.139, "beta": 124.1}, "sites": [["Ag", "4b", 0, 0.1998, 0], ["Hg", "2a", 0.4423, 0, 0.477], ["Ge", "2a", 0.9406, 0, 0.4612], ["Te", "2a", 0.3139, 0, 0.7557], ["S", "2a", 0.8216, 0, 0.6726], ["S", "4b", 0.3535, 0.2756, 0.2332]], "relaxed_in": "r²SCAN+rVV10", "starting_structure": "a calculated one from the Open Quantum Materials Database", "slab": {"atoms": 32, "thickness_A": 23.6, "surface_cell": {"a": 5.75, "b": 5.75, "gamma": 92.4}}}, "ground_state": {"method": "r²SCAN+rVV10", "program": "dft", "energy_above_hull_meV_per_atom": 41, "magnetic_order": "none"}, "notes_on_the_results": {"notes": ["As cut, the slab seems to have an electric field inside, from a polar cut or from charge that passes between its sides, and it wasn't relaxed. Another termination of this face needn't have one. Such a field tilts a slab's levels, and makes its energy depend on its thickness. So its figures are unreliable, and none is given as a value."], "on_the_method": {"known_error": "None applies, since it gives no value."}}, "run_times": {"this_property": ["The learned potential PET-OMat, first guess at the structure, which DFT may not use (8 atoms): 7 s on 4 vCPUs (AMD EPYC).", "The learned potential PET-OMat, screening and relaxations of candidate slabs, 4 runs (at most 128 atoms): from 34 s (1 face) to 3.5 min (13 faces) on 16 vCPUs, summing to 6.8 min.", "r²SCAN+rVV10 single point, 4 runs: from 19 s (8 atoms, 150 k-points) to 5.8 min (32 atoms, 25 k-points, cell with vacuum) on 4 vCPUs, summing to 8.0 min.", "r²SCAN+rVV10 single point, 6 runs: from 42 s (8 atoms, 1,100 k-points) to 3.8 min (64 atoms, 40 k-points, cell with vacuum) on 16 vCPUs (AMD EPYC), summing to 12 min.", "r²SCAN+rVV10 single point (48 atoms, 12 k-points, cell with vacuum): 4 s on one H100 GPU.", "r²SCAN+rVV10 relaxation in a fixed cell, 2 runs (12 k-points, cell with vacuum, 9 steps): 8 s (48 atoms) and 10 s (64 atoms) on one H100 GPU.", "r²SCAN+rVV10 single point with band energies (64 atoms, 12 k-points, bands at 17 k-points, cell with vacuum): 3.3 min on 16 vCPUs (AMD EPYC).", "r²SCAN+rVV10 single point with band energies (8 atoms, 100 k-points, bands at 1 k-point): 16 s on 4 vCPUs (Intel Xeon).", "HSE06 single point with band energies, 2 runs (8 atoms, 75 k-points): 25 s (bands at 4 k-points) and 28 s (bands at 5 k-points) on 16 vCPUs (AMD EPYC).", "HSE06 single point (8 atoms, 75 k-points): 41 s on 16 vCPUs (AMD EPYC).", "r²SCAN+rVV10 single point with band energies (8 atoms, 75 k-points, bands at 1 k-point): 11 s on 4 vCPUs (AMD EPYC).", "r²SCAN+rVV10 single point with band energies (40 atoms, 16 k-points, bands at 20 k-points, cell with vacuum): 60 s on 16 vCPUs (AMD EPYC).", "r²SCAN+rVV10 single point, 8 runs: from 17 s (24 atoms, 16 k-points, cell with vacuum) to 4.1 min (64 atoms, 40 k-points, cell with vacuum) on 16 vCPUs (AMD EPYC), summing to 9.6 min.", "HSE06 single point (48 atoms, 6 k-points, cell with vacuum): 3.9 min on 16 vCPUs (AMD EPYC).", "r²SCAN+rVV10 relaxation in a fixed cell, 3 runs (cell with vacuum): from 53 s (24 atoms, 16 k-points, 8 steps) to 96 s (48 atoms, 8 k-points, 9 steps) on 16 vCPUs (AMD EPYC), summing to 3.8 min.", "Together these used 12 vCPU-hours and 22 s of an H100.", "These runs were for 4 cuts of its faces together."]}}